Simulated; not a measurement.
{"step": "CH3CCH2* → CH3CCH* + H*", "face": "θ-CuAl₂(001)", "about": "Part of a network of reactions for the thermal atomic layer deposition of CuAl2 on itself. The slab was cut from the crystal at rev-vdW-DF2's lattice (a = 6.044, c = 4.870 Å), and is 7.1 Å thick, with its lowest 55% of atoms held and Al outermost. In rev-vdW-DF2 it had the lowest surface energy of 29 endings of 9 low-index faces that aren't polar, each in its smallest cell, at chemical potentials midway between those of the film's equilibria with its two neighbouring solids. In rev-vdW-DF2's tests of this slab with Cl, CO and an adatom, a finer k-mesh than the energies' moved an energy of adsorption by up to 0.07 eV (5.8%), a wider cell (where the site was the same) by 0.02 eV (1.8%), and more held layers by 0.10 eV (8.0%), where the percentages are of those energies' mean size. The film is taken to be this form of the crystal, though it may grow in another, or be amorphous.", "method": "Plane-wave PAW DFT in our DFT code. rev-vdW-DF2 made the structures and vibrations, from starts that learned potentials proposed, and r²SCAN+rVV10, optB88-vdW and RPBE are single points on those structures. optB88-vdW is close kin to rev-vdW-DF2, so their agreement shows little, and RPBE has no dispersion, so it binds large fragments too weakly. A star marks what is adsorbed. Each fragment is alone in its cell on a clean face, where a film that grows is crowded and rough. Energies are electronic, with no zero-point energy unless they say so. The slab is Al64Cu24, with its lowest 48 atoms held, in a cell of 1.46 nm² by 25 Å, with a dipole correction. Its k-mesh is 3×3 for structures and 3×3 for energies, which are extrapolated from a Gaussian smearing of 0.2 eV. Each energy had a search for lower electronic states. rev-vdW-DF2's also tested for a magnet, and the other methods have spin only where it found one. Wavenumbers are with the slab held still, so by the reduced mass the stretch of a bond to one of its atoms is too low, by up to about half where that atom is much the lighter. Reactants and products are each at their lowest found, and apart, from runs that aren't among those timed here. Atoms count as bonded within 1.22 times the sum of their covalent radii plus 0.1 Å, and hollows of different stacking aren't told apart.", "search": "The learned potential PET-MAD began 18 scans and 40 guesses with the bonds half made, and refined the lowest, which it also tried at 24 other places. Another learned potential climbed from 32 copies of the lowest tops. DFT tried 1 of the lowest paths, and a lower one may exist. Moves between sites and conformers are taken to be faster than the step. One calculator jumped between all these structures, which is the likely cause of any warning on its trajectory's energy.", "known_errors": ["Against 15 barriers of small molecules on Ru, Rh, Ir and NiAl, derived from measurements (three are those of functionals that match molecular beams, one of them RPBE), the mean absolute error was 0.41 eV (46% of the mean size) in rev-vdW-DF2, 0.50 (55%) in r²SCAN+rVV10, 0.35 (39%) in optB88-vdW and 0.16 (18%) in RPBE. On average rev-vdW-DF2 put the 7 from the gas 0.56 eV (77%) too low, the 5 splittings on the surface 0.29 eV (31%) too low and the 3 recombinations 0.28 eV (22%) too high. In rev-vdW-DF2, 29 differences between them of over 0.2 eV (0.87 on average) were 58% off, and 86% had the right sign. So rev-vdW-DF2 missed our pass mark (0.2 eV and 25%, with differences under 50% off and 85% right in sign). RPBE met it. Trends between faces are barely tested. No measured case had a halogen, a precursor or a large ligand, or was on Mo or a silicide.", "A random 162 steps were searched again on PET-MAD alone, about three times as hard and from another seed. In rev-vdW-DF2 its top was over 0.1 eV lower (about 14% of a typical barrier) in 24, and that much higher in 11. Only 10 of the lower ones were converged saddles that lead to the products, and those were at most 0.5 eV lower.", "As a test of the program alone, VASP made r²SCAN+rVV10 single points on the same structures for 1099 steps of smaller fragments without spin. Its barriers differed from our DFT code's by a mean 0.004 eV (0.6% of their mean size), and by at most 0.03."], "outcome": "The top is a saddle that was converged on DFT's forces, with a negative curvature along its mode. DFT relaxations from its two sides gave the structures before and after it. Those could stop at 0.05 eV/Å, so either may be a shelf and no true minimum.", "top_above_the_reactants_eV": {"rev-vdW-DF2": 1.13, "r²SCAN+rVV10": 1.22, "optB88-vdW": 1.08, "RPBE": 1.15, "range": "0.14 eV, 12% of their mean size (0.14 eV without RPBE)"}, "reaction_energy_eV": {"rev-vdW-DF2": 0.56, "r²SCAN+rVV10": 0.55, "optB88-vdW": 0.52, "RPBE": 0.51, "range": "0.05 eV, 9% of their mean size (0.04 eV without RPBE)", "signs": "agree"}, "rates": {"about": "By transition-state theory, at kT/h over the highest in free energy of the top and the two sides, with no tunnelling, diffusion or count of equivalent paths. Where two fragments meet, a constant is per site, and is to be multiplied by both coverages. The adsorbate's atoms vibrate harmonically on a rigid slab, with imaginary modes and those under 50 cm⁻¹ raised to that, which understates the entropy of what is loosely bound.", "°C": [200, 300, 400], "forward": {"rev-vdW-DF2_zero_point_change_to_the_top_eV": -0.16, "rev-vdW-DF2_prefactor_over_the_top_at_300_°C_per_s": "1.3e+13", "log10_rate_constant_per_s": {"rev-vdW-DF2": [2.8, 4.6, 6.0], "r²SCAN+rVV10": [1.7, 3.8, 5.2], "optB88-vdW": [3.2, 5.0, 6.3], "RPBE": [2.5, 4.4, 5.8], "range": [1.5, 1.2, 1.1], "range_without_RPBE": [1.5, 1.2, 1.1]}}, "backward": {"rev-vdW-DF2_zero_point_change_to_the_top_eV": -0.03, "rev-vdW-DF2_prefactor_over_the_top_at_300_°C_per_s": "2.1e+12", "log10_rate_constant_per_s": {"rev-vdW-DF2": [6.6, 7.7, 8.4], "r²SCAN+rVV10": [5.5, 6.7, 7.5], "optB88-vdW": [6.6, 7.6, 8.4], "RPBE": [5.8, 7.0, 7.8], "range": [1.1, 1.0, 0.9], "range_without_RPBE": [1.1, 1.0, 0.9]}}}, "in_rev-vdW-DF2": {"apart": {"CH3CCH2*": "C to 1 Al; C to 2 Al", "CH3CCH*": "C to 2 Al; C to 1 Al", "H*": "H to 1 Al"}, "along_the_path": {"before": {"eV_against_the_top_on_the_structures_mesh": -0.86, "parting_C1–H2_Å": 1.11, "bonded": "C to 1 Al; C to 2 Al"}, "top": {"eV_against_the_top_on_the_structures_mesh": 0.0, "parting_C1–H2_Å": 1.76, "bonded": "C to 1 Al; H to 1 Al; C to 2 Al"}, "after": {"eV_against_the_top_on_the_structures_mesh": -0.45, "parting_C1–H2_Å": 2.85, "bonded": "C to 2 Al; H to 1 Al; C to 1 Al"}}, "at_the_top": {"bonds_to_the_slab_Å": {"C1–Al(s)": [1.98], "H2–Al(s)": [1.71], "C4–Al(s)": [2.06, 2.13]}, "own_bonds_Å": {"C1–H3": 1.1, "C1–C4": 1.42, "C4–C5": 1.53, "C5–H6": 1.1, "C5–H7": 1.1, "C5–H8": 1.1}, "bader_charge_e": -2.24, "bader_charges_e": {"C1": -0.67, "H2": -0.54, "H3": 0.03, "C4": -1.05, "C5": 0.01, "H6": -0.0, "H7": -0.02, "H8": -0.0}, "work_function_eV": {"clean": 4.06, "with_it": 4.0}, "largest_move_of_a_slab_atom_Å": 0.64, "wavenumbers_cm-1": "669i 128 163 180 250 278 342 371 591 711 772 905 991 1005 1148 1206 1344 1365 1425 1429 2894 2928 2951 2967", "structure_Å": "C1 0.00 0.00 1.80; H2 -0.86 -1.52 1.64; H3 -0.42 0.06 2.82; C4 1.39 -0.23 1.66; C5 2.19 -0.65 2.89; H6 1.83 -1.62 3.28; H7 3.27 -0.77 2.67; H8 2.09 0.09 3.70; Al(s) -0.92 0.81 0.24; Al(s) -1.53 -2.38 0.31; Al(s) 1.62 -1.49 0.04; Al(s) 2.26 1.22 0.36"}}, "run_times": ["a search for a fragment's poses with the learned potential PET-MAD (96 atoms): 402 s on 16 vCPUs (AMD EPYC).", "a search for a step's saddles with the learned potential PET-MAD (96 atoms): 1,245 s on 16 vCPUs (AMD EPYC).", "rev-vdW-DF2 search for a saddle and its ends in our DFT code, with the learned potential PET-MAD choosing the steps (96 atoms): 1,502 s on 16 vCPUs (Intel Xeon).", "rev-vdW-DF2 relaxation of a slab in our DFT code (88 atoms): 45 s on 16 vCPUs (AMD EPYC).", "rev-vdW-DF2 single point on a slab in our DFT code, with a search for lower electronic states, 3 runs (88 to 96 atoms): 29 to 294 s each on 16 vCPUs (AMD EPYC).", "r²SCAN+rVV10 single point on a slab in our DFT code, with a search for lower electronic states, 2 runs (88 to 96 atoms): 112 to 135 s each on 16 vCPUs (AMD EPYC).", "optB88-vdW single point on a slab in our DFT code, with a search for lower electronic states, 2 runs (88 to 96 atoms): 32 to 60 s each on 16 vCPUs (AMD EPYC).", "RPBE single point on a slab in our DFT code, with a search for lower electronic states, 2 runs (88 to 96 atoms): 34 to 97 s each on 16 vCPUs (AMD EPYC, Intel Xeon).", "searches for saddles and their ends with a learned potential, and not DFT (96 atoms): 9 s on one shared H100.", "rev-vdW-DF2 force constants of an adsorbate by finite differences in our DFT code, 2 runs (96 atoms): 577 to 1,394 s each on 16 vCPUs (AMD EPYC, Intel Xeon)."]}